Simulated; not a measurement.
{"formula": "SnS2", "space_group": "P-3m1", "property": "the elastic constants, and the bulk, shear and Young's moduli", "method": {"name": "small strains, starting from the crystal as relaxed in vdW-DF-cx", "program": "VASP 6.6.1", "run_in": "vdW-DF-cx", "as_run": ["VASP strained the relaxed crystal, in vdW-DF-cx."], "by_quantity": ["bulk modulus: vdW-DF-cx, Hill's mean"], "in_general": "The cell is strained slightly along each independent direction, its atoms are relaxed, and the elastic constants are read from the stresses, in the ground state's own method and magnetic order. The moduli are Hill's means for a dense polycrystal at 0 K. They say how a perfect crystal gives at first, and nothing of when it yields or breaks. Our DFT code, VASP or ABINIT gives the forces and stresses, and our own scripts fit the constants to them. Outside our DFT code they also relax the atoms, and they correct VASP's stress for its cutoff."}, "notes": ["VASP strained the relaxed crystal, in vdW-DF-cx."], "caution": "Some of these results are doubtful; see the notes after them.", "structure": {"cell": {"a": 3.663, "c": 5.873}, "sites": [["Sn", "1a", 0, 0, 0], ["S", "2d", "1/3", "2/3", 0.2522]], "relaxed_in": "vdW-DF-cx", "starting_structure": "a measured one from the Crystallography Open Database"}, "values": {"bulk_modulus_in_GPa": 33, "shear_modulus_in_GPa": 22, "Young's_modulus_in_GPa": 54}, "notes_on_the_results": {"notes": ["Elastic constants in GPa (atoms relaxed under strains of about 1%, x along a and y in the plane of a and b): C₁₁ = 125, C₁₂ = 32.5, C₁₃ = 12.3, C₃₃ = 25.8, C₄₄ = 10.0, C₁₄ = −1.5.", "A polycrystal, by Hill's mean: bulk modulus 33.4 GPa, shear modulus 21.9 GPa, Young's modulus 54.0 GPa, Poisson's ratio 0.23. The crystal is so anisotropic that the mean is only a rough guide, since Reuss's and Voigt's bounds put the bulk modulus between 23.5 and 43.4 GPa and the shear modulus between 15.9 and 27.9 GPa."]}, "run_times": {"this_calculation": ["The learned potential PET-OMat, finite-difference Hessian to precondition DFT's relaxation, 5 runs (3 atoms): 8 to 9 s each on 4 vCPUs (AMD EPYC), summing to 42 s.", "VASP, vdW-DF-cx relaxation in a fixed cell for the elastic constants, 5 runs (3 atoms, 320 k-points): from 15 s (1 step) to 81 s (3 steps) on 16 vCPUs (AMD EPYC), summing to 3.8 min.", "Together these used 64 vCPU-minutes."]}}